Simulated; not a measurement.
{"formula": "SrMgCo2F8", "space_group": "P2/m", "property": "magnetic ordering temperature, exchange couplings and magnons", "method": {"name": "r²SCAN+U (U = 2.3 eV on Co) fit to collinear orders' energies, with a classical Monte Carlo", "program": "The DFT code and UppASD 6.0.2", "known_error": "On oxides and fluorides with a U it was mostly too low, and came within a quarter of the measured ordering temperature for 7 of 9 in our first test but only 1 of 11 in a second, where it gave 0.1 to 2 times the measured one, and it was far too high for a ferromagnetic iodide."}, "notes": ["The couplings are from the energies of collinear orders, with the relaxed crystal held. 22 runs were made, in cells of up to 24 atoms. The k-meshes have 30 to 60 points.", "The magnons are from linear spin-wave theory without anisotropy.", "The Curie–Weiss temperature is much rougher than an ordering temperature, and can have the wrong sign where couplings compete.", "A coupling's neighbours are the number of such pairs that an atom of its first site has, on average.", "With the same couplings, quantum spins S would have mean-field and Curie–Weiss temperatures (S + 1)/S times as large as these classical ones.", "With a U the couplings and magnons may still be too strong. Classical spins order too low, which can hide that in the temperature.", "The remaining notes are on the crystal's structure and ground state.", "In our tests on five chlorides and bromides, the gap in r²SCAN with a U was up to 1.5 eV too narrow. We have tested no fluoride, whose gap may be several eV too narrow.", "r²SCAN+U can choose the wrong magnetic order, or give one to a crystal that really has none."], "caution": "Some of these results are doubtful; see the notes after them.", "values": {"neel_temperature_K": 5.6, "mean_field_temperature_K": 21, "curie_weiss_temperature_K": -8.6, "model_keeps_the_order": true, "magnon_bandwidth_meV": 4.4, "fastest_magnon_speed_km_per_s": 1.5, "slowest_magnon_speed_km_per_s": 0.06, "mean_spins_with_what_they_induce_μB": {"Co": 3.0}, "chief_couplings": [{"pair": "Co–Co", "distance_Å": 3.13, "neighbours": 1, "spins": "parallel", "J_meV": 1.72}, {"pair": "Co–Co", "distance_Å": 3.55, "neighbours": 1, "spins": "opposed", "J_meV": -3.41}, {"pair": "Co–Co", "distance_Å": 4.8, "neighbours": 2, "spins": "opposed", "J_meV": 0.0}, {"pair": "Co–Co", "distance_Å": 5.73, "neighbours": 2, "spins": "opposed", "J_meV": -0.1}, {"pair": "Co–Co", "distance_Å": 5.81, "neighbours": 2, "spins": "parallel", "J_meV": -0.04}, {"pair": "Co–Co", "distance_Å": 5.97, "neighbours": 2, "spins": "parallel", "J_meV": 0.0}, {"pair": "Co–Co", "distance_Å": 6.69, "neighbours": 2, "spins": "opposed", "J_meV": -0.03}, {"pair": "Co–Co", "distance_Å": 6.72, "neighbours": 2, "spins": "opposed", "J_meV": -0.09}]}, "structure": {"cell": {"a": 4.799, "b": 6.686, "c": 4.887, "beta": 92.13}, "sites": [["Sr", "1a", 0, 0, 0], ["Mg", "1b", 0, 0.5, 0], ["Co", "2l", 0.5, 0.2657, 0.5], ["F", "2m", 0.3681, 0, 0.7], ["F", "2n", 0.3136, 0.5, 0.714], ["F", "4o", 0.1864, 0.2878, 0.2207]], "relaxed_in": "r²SCAN+U (U = 2.3 eV on Co)", "starting_structure": "a calculated one from the Alexandria database"}, "ground_state": {"method": "r²SCAN+U", "program": "dft", "energy_above_hull_meV_per_atom": 79, "magnetic_order": "antiferromagnetic"}, "notes_on_the_results": {"notes": ["They are fitted to E = −Σ J e·e over pairs of unit vectors, so a positive J favours parallel spins. There are 11 couplings, out to 7.4 Å, which take in those of longer bonds. Of the couplings, 3 are too small to tell from none, and taken as none. The fit has no separate term for one bond within that reach, at 6.98 Å, so its coupling is either missing or taken in by others. The fit misses the energies by 0.00 meV per spin, where those energies span 5.5 meV per spin.", "All of one atom's couplings add up to: Co +5.47 meV. In such a sum each counts as positive where it favours this order. In the model, parallel spins lie 3.8 meV per spin above this order, with the structure held.", "In the model this order is stable against every small turn, so no spiral, canting or other order lies lower.", "In one direction its order has next to no stiffness, since its layers or chains are hardly coupled or since couplings cancel, and a lone layer or chain of such spins never quite orders. So the Monte Carlo's figure is only an estimate: the temperature at which the order spreads across the finite sample that was simulated, or across one of its layers. Whether and where the real crystal orders would depend on its anisotropy and on quantum fluctuations, which are left out."]}, "run_times": {"this_property": ["r²SCAN+U single point, 12 runs (24 atoms, 36 k-points, spin-polarised): 7 to 12 s each on 16 vCPUs (AMD EPYC), summing to 2.1 min.", "r²SCAN+U single point, 10 runs (spin-polarised): from 19 s (12 atoms, 60 k-points) to 39 s (24 atoms, 30 k-points) on 4 vCPUs (AMD EPYC), summing to 5.0 min.", "UppASD, classical Heisenberg Monte Carlo temperature scan with the model's ground state and spin waves (4 spins and 28 couplings per cell, supercells of some thousands of spins): 24 s on 16 vCPUs (AMD EPYC).", "Together these used 60 vCPU-minutes."]}}